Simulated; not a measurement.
{"material": "Cu₃Au(111) on V-ended SrVO₃(001) (cubic perovskite structure)", "family": "metal films on metallic oxides", "design": {"metal": "Cu3Au(111)", "substrate": "SrVO3(001):V"}, "interface": "Cu₃Au(111) on V-ended SrVO₃(001) (cubic perovskite structure)", "metal_structure": "L1₂", "model": "A clean film on a clean face, at 0 K. It is strained to a common cell with at least six of its atoms to a layer, and never to a smaller one or a multiple of that, even where the two lattices match, so it usually meets the face at many different sites. The work of adhesion is the work to part them, or twice the metal's surface energy if that is less. The contact angle follows from it by the Young–Dupré equation.", "method": "r²SCAN+rVV10 with PAW at 450 eV, in the DFT code. The learned potential PET-MAD searched for the face's reconstruction and the film's placing, and DFT relaxed the lowest that it found, with the ceramic's lower half held and the film's outer layers rigid. There is no dipole correction. Each material's crystal and surface energy, and an insulator's band edges, were calculated once beforehand, and aren't among this design's timed runs.", "check_against_measurements": {"summary": "No measurement of wetting was found for these crystals, so the values are unchecked. On insulating oxides and halides, the same method's changes were 0.73 J/m² off, against 0.84 for predicting none.", "properties": {}}, "warnings": ["This face's ending names its highest atoms, or an ionic crystal's highest cation, which needn't make up its whole outer plane.", "The film is perfectly ordered, and none of its elements is let gather at a face. Its contact angle is only formal."], "caution": "Some of these results are doubtful; see the notes after them.", "work_of_adhesion_J_per_m2": 1.13, "work_to_part_J_per_m2": 1.13, "work_to_part_before_sides_relax_J_per_m2": 1.42, "work_to_part_by_PET_MAD_J_per_m2": 0.7, "given_back_as_sides_relax_J_per_m2": {"film": 0.14, "ceramic": 0.14}, "contact_angle_degrees": 108, "metal_surface_energy_J_per_m2": 1.63, "ceramic_surface_energy_mean_of_both_faces_J_per_m2": 1.51, "first_layer_above_highest_ceramic_atom_angstrom": 2.24, "first_layer_to_nearest_ceramic_atom": {"Au–Sr": {"least_angstrom": 4.31, "mean_angstrom": 4.59, "film_atoms": 3, "film_atoms_near_the_least": 2, "near_means_within_angstrom": 0.35}, "Au–O": {"least_angstrom": 2.89, "mean_angstrom": 2.96, "film_atoms": 3, "film_atoms_near_the_least": 3, "near_means_within_angstrom": 0.35}, "Au–V": {"least_angstrom": 2.65, "mean_angstrom": 2.97, "film_atoms": 3, "film_atoms_near_the_least": 2, "near_means_within_angstrom": 0.35}, "Cu–Sr": {"least_angstrom": 4.31, "mean_angstrom": 4.51, "film_atoms": 9, "film_atoms_near_the_least": 8, "near_means_within_angstrom": 0.35}, "Cu–O": {"least_angstrom": 2.07, "mean_angstrom": 2.53, "film_atoms": 9, "film_atoms_near_the_least": 4, "near_means_within_angstrom": 0.35}, "Cu–V": {"least_angstrom": 2.64, "mean_angstrom": 2.86, "film_atoms": 9, "film_atoms_near_the_least": 8, "near_means_within_angstrom": 0.35}}, "in_the_top_angstrom_of_a_cell_of_the_bare_face": "2 O and 1 V", "area_angstrom2": 72.9, "film_principal_strains": [0.0274, -0.0113], "angle_as_laid_between_film_shortest_in_plane_bond_and_face_shortest_repeat_degrees": 14.0, "k_mesh": [5, 2, 1], "crystals": ["SrVO₃ is indexed in Pm-3m, with a = 3.818 Å, as DFT relaxed it. It started from the Crystallography Open Database's entry 1512117, which PET-MAD relaxed first.", "Cu₃Au is indexed in Pm-3m, with a = 3.716 Å, as DFT relaxed it. It started from the Crystallography Open Database's entry 9013496, which PET-MAD relaxed first."], "structure_relaxed_by_PET_MAD": {"cell_angstrom": [[3.818, 3.818, 0.0], [-11.453, 7.636, 0.0], [0.0, 0.0, 29.436]], "elements": ["Sr", "Sr", "Sr", "Sr", "Sr", "O", "O", "O", "O", "O", "V", "V", "V", "V", "V", "O", "O", "O", "O", "O", "O", "O", "O", "O", "O", "Sr", "Sr", "Sr", "Sr", "Sr", "O", "O", "O", "O", "O", "V", "V", "V", "V", "V", "O", "O", "O", "O", "O", "O", "O", "O", "O", "O", "Sr", "Sr", "Sr", "Sr", "Sr", "O", "O", "O", "O", "O", "V", "V", "V", "V", "V", "O", "O", "O", "O", "O", "O", "O", "O", "O", "O", "Cu", "Cu", "Cu", "Cu", "Cu", "Cu", "Cu", "Cu", "Cu", "Au", "Au", "Au", "Cu", "Cu", "Cu", "Cu", "Cu", "Cu", "Cu", "Cu", "Cu", "Au", "Au", "Au", "Cu", "Cu", "Cu", "Cu", "Cu", "Cu", "Cu", "Cu", "Cu", "Au", "Au", "Au", "Cu", "Cu", "Cu", "Cu", "Cu", "Cu", "Cu", "Cu", "Cu", "Au", "Au", "Au"], "positions_angstrom": [[-7.636, 7.636, 5.658], [-3.818, 3.818, 5.658], [-3.818, 7.636, 5.658], [0.0, 0.0, 5.658], [0.0, 3.818, 5.658], [-5.726, 9.545, 5.5], [-1.909, 5.727, 5.5], [-5.726, 5.727, 5.5], [1.909, 1.909, 5.5], [-1.909, 1.909, 5.5], [-5.726, 9.545, 7.398], [-1.908, 5.727, 7.398], [-5.726, 5.727, 7.398], [-9.544, 9.545, 7.398], [-1.908, 1.909, 7.398], [-7.636, 9.545, 7.411], [-3.818, 5.727, 7.411], [-7.636, 5.727, 7.411], [0.0, 1.909, 7.411], [0.0, 5.727, 7.411], [-5.726, 7.636, 7.411], [-1.908, 3.818, 7.411], [-5.726, 3.818, 7.411], [-9.544, 7.636, 7.411], [1.909, 3.818, 7.411], [-7.636, 7.636, 9.326], [-3.818, 3.818, 9.326], [-3.818, 7.636, 9.326], [0.0, 0.0, 9.326], [0.0, 3.818, 9.326], [-5.727, 9.545, 9.326], [-1.909, 5.727, 9.326], [-5.727, 5.727, 9.326], [1.909, 1.909, 9.326], [-1.909, 1.909, 9.326], [-5.72, 9.539, 11.246], [-1.909, 5.726, 11.245], [-5.738, 5.738, 11.24], [1.918, 1.899, 11.249], [-1.912, 1.91, 11.246], [-7.628, 9.542, 11.256], [-3.819, 5.728, 11.266], [-7.639, 5.729, 11.23], [-0.001, 1.907, 11.262], [0.001, 5.726, 11.225], [-5.726, 7.641, 11.231], [-1.908, 3.817, 11.225], [-5.728, 3.819, 11.267], [-9.541, 7.629, 11.253], [1.91, 3.819, 11.262], [-7.642, 7.637, 13.246], [-3.816, 3.812, 13.167], [-3.833, 7.648, 13.21], [-11.46, 7.635, 13.19], [-0.016, 3.825, 13.177], [-5.681, 9.51, 13.21], [-1.857, 5.673, 13.166], [-5.784, 5.787, 13.155], [1.937, 1.882, 13.158], [-1.952, 1.95, 13.18], [-5.788, 9.584, 15.078], [-1.935, 5.74, 15.033], [-5.695, 5.684, 14.996], [-9.63, 9.604, 15.006], [-1.948, 1.924, 15.058], [-7.605, 9.556, 15.091], [-3.818, 5.706, 14.963], [-7.576, 5.694, 15.227], [0.012, 1.92, 15.006], [-0.008, 5.738, 15.198], [-5.675, 7.611, 15.214], [-1.921, 3.828, 15.2], [-5.702, 3.819, 14.959], [-9.548, 7.618, 15.094], [1.888, 3.805, 15.01], [1.722, 7.806, 17.286], [-8.482, 10.356, 17.495], [-3.467, 9.141, 17.282], [-0.812, 8.468, 17.544], [-7.095, 14.754, 17.601], [-5.882, 9.724, 17.749], [-0.157, 5.923, 17.285], [-6.518, 12.321, 17.511], [-1.487, 11.118, 17.271], [-2.732, 6.572, 17.536], [-9.061, 12.904, 17.61], [-4.024, 11.684, 17.587], [-1.362, 7.107, 19.665], [-7.727, 13.482, 19.722], [-6.465, 8.354, 19.722], [-3.95, 7.79, 19.527], [1.138, 6.519, 19.551], [-5.181, 12.842, 19.658], [0.552, 9.018, 19.662], [-9.64, 11.569, 19.72], [-4.512, 10.306, 19.722], [-1.996, 9.656, 19.547], [-0.73, 4.57, 19.558], [-7.1, 10.94, 19.669], [-0.529, 10.099, 21.791], [-10.71, 12.644, 21.791], [-5.619, 11.372, 21.791], [-1.801, 5.645, 21.791], [-8.164, 12.008, 21.791], [-3.074, 10.735, 21.791], [-2.438, 8.19, 21.791], [-8.801, 14.553, 21.791], [-7.528, 9.463, 21.791], [0.108, 7.554, 21.791], [-6.256, 13.917, 21.791], [-4.983, 8.826, 21.791], [1.592, 7.978, 23.936], [-8.589, 10.523, 23.936], [-3.498, 9.251, 23.936], [-0.953, 8.614, 23.936], [-7.316, 14.977, 23.936], [-6.043, 9.887, 23.936], [-0.317, 6.069, 23.936], [-6.68, 12.432, 23.936], [-1.589, 11.16, 23.936], [-2.862, 6.705, 23.936], [-9.225, 13.068, 23.936], [-4.134, 11.796, 23.936]]}, "structure_relaxed_by_DFT": {"cell_angstrom": [[3.818, 3.818, 0.0], [-11.453, 7.636, 0.0], [0.0, 0.0, 29.436]], "elements": ["Sr", "Sr", "Sr", "Sr", "Sr", "O", "O", "O", "O", "O", "V", "V", "V", "V", "V", "O", "O", "O", "O", "O", "O", "O", "O", "O", "O", "Sr", "Sr", "Sr", "Sr", "Sr", "O", "O", "O", "O", "O", "V", "V", "V", "V", "V", "O", "O", "O", "O", "O", "O", "O", "O", "O", "O", "Sr", "Sr", "Sr", "Sr", "Sr", "O", "O", "O", "O", "O", "V", "V", "V", "V", "V", "O", "O", "O", "O", "O", "O", "O", "O", "O", "O", "Cu", "Cu", "Cu", "Cu", "Cu", "Cu", "Cu", "Cu", "Cu", "Au", "Au", "Au", "Cu", "Cu", "Cu", "Cu", "Cu", "Cu", "Cu", "Cu", "Cu", "Au", "Au", "Au", "Cu", "Cu", "Cu", "Cu", "Cu", "Cu", "Cu", "Cu", "Cu", "Au", "Au", "Au", "Cu", "Cu", "Cu", "Cu", "Cu", "Cu", "Cu", "Cu", "Cu", "Au", "Au", "Au"], "positions_angstrom": [[-7.636, 7.636, 5.658], [-3.818, 3.818, 5.658], [-3.818, 7.636, 5.658], [0.0, 0.0, 5.658], [0.0, 3.818, 5.658], [-5.726, 9.545, 5.5], [-1.909, 5.727, 5.5], [-5.726, 5.727, 5.5], [1.909, 1.909, 5.5], [-1.909, 1.909, 5.5], [-5.726, 9.545, 7.398], [-1.908, 5.727, 7.398], [-5.726, 5.727, 7.398], [-9.544, 9.545, 7.398], [-1.908, 1.909, 7.398], [-7.636, 9.545, 7.411], [-3.818, 5.727, 7.411], [-7.636, 5.727, 7.411], [0.0, 1.909, 7.411], [0.0, 5.727, 7.411], [-5.726, 7.636, 7.411], [-1.908, 3.818, 7.411], [-5.726, 3.818, 7.411], [-9.544, 7.636, 7.411], [1.909, 3.818, 7.411], [-7.636, 7.636, 9.326], [-3.818, 3.818, 9.326], [-3.818, 7.636, 9.326], [0.0, 0.0, 9.326], [0.0, 3.818, 9.326], [-5.727, 9.545, 9.326], [-1.909, 5.727, 9.326], [-5.727, 5.727, 9.326], [1.909, 1.909, 9.326], [-1.909, 1.909, 9.326], [-5.716, 9.533, 11.231], [-1.906, 5.724, 11.231], [-5.734, 5.734, 11.221], [1.919, 1.898, 11.242], [-1.911, 1.912, 11.232], [-7.624, 9.539, 11.251], [-3.818, 5.726, 11.262], [-7.636, 5.725, 11.219], [0.001, 1.906, 11.257], [0.002, 5.726, 11.218], [-5.725, 7.636, 11.218], [-1.907, 3.817, 11.217], [-5.726, 3.819, 11.262], [-9.539, 7.624, 11.25], [1.912, 3.818, 11.258], [-7.634, 7.632, 13.219], [-3.813, 3.812, 13.162], [-3.828, 7.644, 13.202], [-11.449, 7.631, 13.166], [-0.003, 3.82, 13.163], [-5.67, 9.486, 13.187], [-1.855, 5.675, 13.149], [-5.783, 5.786, 13.142], [1.938, 1.878, 13.137], [-1.952, 1.957, 13.157], [-5.785, 9.603, 15.05], [-1.915, 5.729, 14.995], [-5.695, 5.693, 14.964], [-9.592, 9.596, 14.982], [-1.902, 1.901, 15.011], [-7.613, 9.541, 15.049], [-3.818, 5.698, 14.945], [-7.584, 5.68, 15.196], [0.012, 1.911, 14.981], [-0.008, 5.736, 15.183], [-5.683, 7.578, 15.198], [-1.916, 3.83, 15.183], [-5.701, 3.82, 14.941], [-9.553, 7.598, 15.052], [1.901, 3.806, 14.976], [1.698, 7.832, 17.247], [-8.546, 10.398, 17.499], [-3.503, 9.179, 17.223], [-0.845, 8.505, 17.478], [-7.138, 14.794, 17.533], [-5.92, 9.758, 17.679], [-0.18, 5.95, 17.24], [-6.56, 12.381, 17.497], [-1.527, 11.151, 17.222], [-2.756, 6.599, 17.49], [-9.109, 12.946, 17.594], [-4.073, 11.732, 17.513], [-1.376, 7.129, 19.595], [-7.727, 13.5, 19.655], [-6.477, 8.366, 19.636], [-3.968, 7.806, 19.47], [1.114, 6.543, 19.512], [-5.179, 12.836, 19.619], [0.531, 9.034, 19.592], [-9.659, 11.566, 19.653], [-4.525, 10.318, 19.634], [-2.017, 9.675, 19.476], [-0.747, 4.589, 19.498], [-7.112, 10.952, 19.606], [-0.54, 10.111, 21.704], [-10.721, 12.656, 21.704], [-5.63, 11.383, 21.704], [-1.812, 5.657, 21.704], [-8.175, 12.02, 21.704], [-3.085, 10.747, 21.704], [-2.449, 8.202, 21.704], [-8.812, 14.565, 21.704], [-7.539, 9.474, 21.704], [0.097, 7.566, 21.704], [-6.266, 13.929, 21.704], [-4.994, 8.838, 21.704], [1.581, 7.99, 23.849], [-8.6, 10.535, 23.849], [-3.509, 9.262, 23.849], [-0.964, 8.626, 23.849], [-7.327, 14.989, 23.849], [-6.054, 9.899, 23.849], [-0.328, 6.081, 23.849], [-6.691, 12.444, 23.849], [-1.6, 11.171, 23.849], [-2.873, 6.717, 23.849], [-9.236, 13.08, 23.849], [-4.145, 11.808, 23.849]]}, "notes_on_the_results": {"known_limit": "There is no Hubbard U, and no spin unless the metal is a magnet, so the oxide's metal ions at the cut face may be poorly described. "}, "run_times": ["search of a film's placings with PET-MAD (123 atoms): 124 s on 16 vCPUs (AMD EPYC).", "r²SCAN+rVV10 relaxation of a slab, 5 runs (48 to 123 atoms): 101 to 896 s each on 16 vCPUs (AMD EPYC)."]}